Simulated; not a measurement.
{"formula": "La3SiN", "space_group": "P4/mbm", "property": "Bader charges", "method": {"name": "r²SCAN+rVV10, with Bader's analysis of the density", "program": "our DFT code", "known_error": "In our tests on over 100 crystals, our DFT code's and VASP's mean charges of an element differed by 0.01 e in the median, and by about 0.3 e at most, in perchlorates, where our DFT code's match a calculation with all the electrons."}, "notes": ["Sites are numbered by element in the order of the structure's list, and are given only where an element's atoms differ by 0.05 e or more.", "A Bader charge is not an oxidation state: in a salt it's usually smaller, and in an alloy it also counts how the atoms share the space.", "Our own script averages the atoms' charges, and gives any maximum of the density on a bond between two like atoms of a non-metal or metalloid to those atoms.", "Electrons between the atoms, as in an electride, count as an atom's unless the density has a maximum there."], "caution": "The crystal's structure or ground state is in some doubt; see the notes after the results.", "values": {"mean_charges_e": {"La": 1.29, "Si": -2.03, "N": -1.83}, "charges_of_unlike_sites_e": {"La1": 1.38, "La2": 1.24}, "mean_basin_volumes_Å3": {"La": 24.1, "Si": 37.7, "N": 14.6}}, "structure": {"cell": {"a": 6.928, "c": 5.189}, "sites": [["La", "2a", 0, 0, 0], ["La", "4h", 0.1899, 0.6899, 0.5], ["Si", "2d", 0, 0.5, 0], ["N", "2b", 0, 0, 0.5]], "relaxed_in": "r²SCAN+rVV10", "starting_structure": "a calculated one from the Alexandria database"}, "ground_state": {"method": "r²SCAN+rVV10", "program": "our DFT code", "energy_above_hull_meV_per_atom": 24, "magnetic_order": "ferromagnetic", "kind_of_order_is_decided_in_this_method": false}, "notes_on_the_results": {"notes": ["The remaining notes are on the crystal's structure and ground state.", "The magnetic order is undecided, since the lowest states are too close to rank with confidence. DFT often gives a metal weak moments that the real one lacks, so this one's may not be real."]}, "run_times": {"this_property": ["Our DFT code, r²SCAN+rVV10 single point with Bader charges (10 atoms, 350 k-points, spin-polarised): 2.4 min on 16 vCPUs (AMD EPYC)."]}}